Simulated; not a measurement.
{"formula": "Ti3Ta2Nb2", "space_group": "C2/m", "property": "orbital make-up of the electronic states", "method": {"name": "r²SCAN, with Löwdin's projections of the states", "program": "our DFT code", "known_error": "In our tests on 61 crystals, our DFT code and VASP agreed within 0.05 eV on a centre and 1 point on a share nine times in ten, but another choice of orbitals often changes a share by 10 to 60% of itself, and typically moves a centre by 0.1 eV, or by 0.3 for an early metal's d and 0.7 for a metal's p."}, "notes": ["Our DFT code projects the states on free atoms' orbitals, made orthogonal by Löwdin's method, and our own script averages over energy, so counts and shares are approximate.", "A shell's centre is the mean energy of the middle 80% of its filled states, over all its element's atoms, and its marks are the means around their 10% and 90% points. Its count includes its share of the bonds, so a formally empty shell has one too.", "Energies are from the Fermi level, and states are counted down to −17 eV. A shell may have gaps between its marks, so its centre is a mean and needn't be a level. Weight in a distant band can pull a mark far out, and the centre too.", "Densities of states are of both spins, and are converged to about 5%, except beside narrow peaks and in dips. Those at the Fermi level are averaged over about 0.1 eV, so beside a steep edge they take in its tail.", "The rest of the states lies in shells that aren't named, such as most elements' outer s, or in no orbital, as between the atoms. Most metals' empty p shells aren't projected on, so their neighbours' counts and shares take in part of that weight.", "These states are calculated without spin–orbit coupling, which would split Ta 5d."], "values": {"filled_shells": {"Ti 3d": {"electrons_per_atom": 2.8, "centre_eV": -1.17, "lower_mark_eV": -2.9, "upper_mark_eV": -0.2}, "Ta 5d": {"electrons_per_atom": 4.1, "centre_eV": -1.65, "lower_mark_eV": -3.3, "upper_mark_eV": -0.3}, "Nb 4d": {"electrons_per_atom": 4.5, "centre_eV": -1.6, "lower_mark_eV": -3.2, "upper_mark_eV": -0.4}}, "states_at_the_fermi_level_per_eV_per_atom": 1.54, "mean_states_per_eV_per_atom_in_ranges_from_the_fermi_level": {"−1.5 to 0 eV": 1.53, "−0.3 to 0 eV": 1.58, "0 to 0.3 eV": 1.43, "0 to 1.5 eV": 0.9}, "shares_at_the_fermi_level_percent": {"Ti 3d": 44, "Ta 5d": 21, "Nb 4d": 20, "the rest": 15}, "states_at_the_fermi_level_per_eV_per_atom_of_its_element": {"Ti 3d": 1.57, "Ta 5d": 1.15, "Nb 4d": 1.1}}, "structure": {"cell": {"a": 10.455, "b": 3.284, "c": 7.267, "beta": 98.08}, "sites": [["Ti", "2a", 0, 0, 0], ["Ti", "4i", 0.4263, 0, 0.2975], ["Ta", "4i", 0.1464, 0, 0.4142], ["Nb", "4i", 0.2842, 0, 0.8638]], "relaxed_in": "r²SCAN", "starting_structure": "a calculated one from the Alexandria database"}, "ground_state": {"method": "r²SCAN", "program": "our DFT code", "energy_above_hull_meV_per_atom": 60, "magnetic_order": "none"}, "notes_on_the_results": {"notes": ["Within 1.5 eV of the Fermi level the density of states, per eV and atom and averaged over about 0.1 eV, is highest (1.79) at −1.10 eV. It stays above half of that from −1.43 to +0.78 eV. Within 1.5 eV of the Fermi level it is lowest (0.40) at the upper end of that range."]}, "run_times": {"this_property": ["Our DFT code, r²SCAN single point with density of states (7 atoms, 605 k-points, 3,969-point k-mesh for the density of states): 37 s on 16 vCPUs (AMD EPYC)."]}}